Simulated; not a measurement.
{"formula": "Cs2Ag2SeS", "space_group": "P2_1/m", "property": "effective masses", "method": {"name": "r²SCAN+rVV10 without spin–orbit coupling or phonons, as the bare bands' conductivity masses, averaged over each edge's carriers at 300 K", "program": "The DFT code and BoltzTraP2 26.3.1", "known_error": "In our tests against HSE06 with spin–orbit coupling, r²SCAN's mean masses were 8% off for the electrons of 12 semiconductors and 13% off for the holes of nine, which were mostly too light."}, "notes": ["A carrier's mass is the harmonic mean over directions.", "The distance to the next band is the least at one k-point, among the states within 0.1 eV of the edge.", "The remaining notes are on the crystal's structure and ground state.", "r²SCAN+rVV10 puts Cu's and Ag's filled d levels too high, so such a compound's gap is typically 0.6 to 1.1 eV too narrow, and can close."], "values": {"electron_mass_mₑ": 0.73, "electron_masses_by_direction_mₑ": {"along b": 0.43, "at 13° from a": 0.89, "at 13° from the normal to the ab plane": 1.4}, "electron_density_of_states_mass_mₑ": 0.99, "effective_density_of_conduction_states_at_300_K_per_cm3": 2.5e+19, "conduction_bottom_at": "Γ", "distance_to_the_next_conduction_band_eV": 0.2, "hole_mass_mₑ": 2.9, "hole_masses_by_direction_mₑ": {"along b": 2.0, "at 3° from c": 2.3, "at 3° from the normal to the bc plane": 8.4}, "hole_density_of_states_mass_mₑ": 3.1, "effective_density_of_valence_states_at_300_K_per_cm3": 1.4e+20, "valence_top_at": "Γ", "distance_to_the_next_valence_band_eV": 0.04}, "structure": {"cell": {"a": 6.712, "b": 5.957, "c": 12.027, "beta": 89.38}, "sites": [["Cs", "2e", 0.0065, 0.25, 0.6637], ["Cs", "2e", 0.4622, 0.25, 0.1528], ["Ag", "2a", 0, 0, 0], ["Ag", "2d", 0.5, 0, 0.5], ["Se", "2e", 0.7402, 0.25, 0.404], ["S", "2e", 0.7694, 0.25, 0.9203]], "relaxed_in": "r²SCAN+rVV10", "starting_structure": "a calculated one from the Open Quantum Materials Database"}, "ground_state": {"method": "r²SCAN+rVV10", "program": "dft", "energy_above_hull_meV_per_atom": 28, "magnetic_order": "none"}, "run_times": {"this_property": ["r²SCAN+rVV10 single point with band energies, 6 runs (12 atoms, 24 k-points): from 6 s (bands at 35 k-points) to 32 s (bands at 320 k-points) on 16 vCPUs, summing to 2.0 min.", "r²SCAN+rVV10 single point with band energies (12 atoms, 24 k-points, bands at 1 k-point): 10 s on 4 vCPUs (Intel Xeon).", "BoltzTraP2, band interpolation and Boltzmann transport (12 atoms, 6 bands, 546 irreducible k-points): 13 s on 4 vCPUs (AMD EPYC).", "Together these used 34 vCPU-minutes."]}}